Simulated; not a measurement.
{"material": "Mg₀.₂₅Zn₀.₇₅O/Cd₀.₀₆₂₅Zn₀.₉₃₇₅O on ZnO(0001)", "family": "junctions of wurtzite nitrides and oxides", "design": {"substrate": "ZnO", "face": "0001", "first": "Mg0.25Zn0.75O", "second": "Cd0.0625Zn0.9375O"}, "junction": "Mg₀.₂₅Zn₀.₇₅O/Cd₀.₀₆₂₅Zn₀.₉₃₇₅O on ZnO(0001)", "substrate": "ZnO", "face": "0001", "method": "VASP. Each layer is strained to the substrate's lattice and relaxed in r²SCAN+rVV10. Its band edges are HSE06's, plus the shift that spin–orbit coupling gives the valence edge in r²SCAN. A superlattice of the two, relaxed in r²SCAN, lines them up. An alloy's conduction edge is the centre of its lowest unfolded valley.", "check_against_measurements": {"summary": "Against ten measured wurtzite junctions, all with GaN or ZnO as one side, changes in the barrier for holes were worse than predicting none. That comes from ScAlN on GaN, which missed a second-hand value (Jin et al., 2020, as quoted by Lonergan et al., 2026) by 0.79 eV. Our DFT code gives the same barrier within 0.01, and the cause is unchecked. Scandium was left out of these rules after that was seen. The other nine missed by 0.07 on average, where their measured barriers average only 0.11 and none is over 0.25, so they miss the bar too. Of four barriers for electrons, two came out at about half the measured value, and one at over twice it. Larger barriers are unchecked, and the gaps weren't scored.", "properties": {"barrier for electrons": {"bar": "missed, with only four measured junctions against the six needed, which were 0.18 eV off on barriers that average 0.33", "least_change_taken_as_resolved": "0.35 eV"}, "barrier for holes": {"bar": "missed, with an error in a change of 0.25 eV, or 0.09 without one junction with scandium, where predicting no change has 0.17 and the bar is half of that", "least_change_taken_as_resolved": "0.35 eV"}}, "failed": {"barrier for holes, counting one junction with scandium, which was then left out of the family": "an error in a change of 0.25 eV, against a bar of 0.09 and 0.17 for predicting no change"}}, "limits": "The atoms are at rest and the interfaces abrupt. Each layer is taken as coherent and uniform, whether or not it could be grown so. This method's gaps are mostly too small, by up to about 0.3 eV in cubic III–V compounds, 0.5 in cubic II–VI ones and 0.9 in ZnO, so it can close a narrow gap that is really open. On this polar face the layers' polarisation gives them fields. The barriers are the steps at the interfaces, without those. An alloy's small cell can split its top valence bands without any strain, which lifts its valence edge. The small cell also mixes the valleys, so the conduction edge can lie 0.3 eV above the cell's lowest level, and is then uncertain by about 0.1. The line-up is the mean over two cuts of the alloy's cell, of which the first is shown.", "definition": "A barrier is the step in energy that a carrier meets in passing from the first layer into the second, as the mean of the superlattice's two interfaces. For electrons it is the second layer's conduction edge less the first's, and for holes the first layer's valence edge less the second's.", "barriers_eV": {"HSE06": {"electrons": -0.502, "holes": -0.245}, "HSE06 with spin–orbit coupling": {"electrons": -0.502, "holes": -0.249}}, "alignment_as_calculated": "of type I, with both carriers in the second layer, though its smaller barrier is near enough to zero for the method's error to change the type", "fields_along_0001_in_the_superlattices_layers_MV_per_cm": [1.6, -1.8], "first_layer": {"material": "Mg0.25Zn0.75O", "cell": "one special quasirandom structure of 32 atoms", "unstrained_a_by_Vegards_law_A": 3.23, "mean_strain_in_plane_percent": -0.06, "strain_along_growth_axis_percent": -0.29, "mean_tensile_stress_in_plane_GPa": -0.7, "mean_bond_lengths_A": {"Mg–O": 1.957, "Zn–O": 1.971}, "band_gap_eV": {"HSE06": 3.053, "HSE06 with spin–orbit coupling": 3.037}, "HSE06_valleys_above_conduction_edge_eV": {"Γ": [0.0], "U": [4.53, 4.56, 4.56], "M": [5.15, 5.17, 5.17], "K": [6.22]}, "r2SCAN_splitting_of_top_two_valence_bands_by_strain_and_the_cells_low_symmetry_eV": 0.036, "structure_before_relaxing": {"cell_A": [[6.456, 0.0, 0.0], [-3.228, 5.591, 0.0], [0.0, 0.0, 10.424]], "symbols": ["Mg", "O", "Zn", "O", "Zn", "O", "Zn", "O", "Zn", "O", "Mg", "O", "Zn", "O", "Zn", "O", "Zn", "O", "Zn", "O", "Mg", "O", "Zn", "O", "Zn", "O", "Zn", "O", "Mg", "O", "Zn", "O"], "positions_A": [[0.0, 1.864, 1.303], [0.0, 1.864, 3.257], [1.614, 0.932, 3.909], [1.614, 0.932, 0.651], [0.0, 1.864, 6.515], [0.0, 1.864, 8.469], [1.614, 0.932, 9.121], [1.614, 0.932, 5.863], [-1.614, 4.659, 1.303], [-1.614, 4.659, 3.257], [0.0, 3.727, 3.909], [0.0, 3.727, 0.651], [-1.614, 4.659, 6.515], [-1.614, 4.659, 8.469], [0.0, 3.727, 9.121], [0.0, 3.727, 5.863], [3.228, 1.864, 1.303], [3.228, 1.864, 3.257], [4.842, 0.932, 3.909], [4.842, 0.932, 0.651], [3.228, 1.864, 6.515], [3.228, 1.864, 8.469], [4.842, 0.932, 9.121], [4.842, 0.932, 5.863], [1.614, 4.659, 1.303], [1.614, 4.659, 3.257], [3.228, 3.727, 3.909], [3.228, 3.727, 0.651], [1.614, 4.659, 6.515], [1.614, 4.659, 8.469], [3.228, 3.727, 9.121], [3.228, 3.727, 5.863]]}, "structure_after_relaxing": {"cell_A": [[6.456, 0.0, 0.0], [-3.228, 5.591, 0.0], [0.0, 0.0, 10.389]], "symbols": ["Mg", "O", "Zn", "O", "Zn", "O", "Zn", "O", "Zn", "O", "Mg", "O", "Zn", "O", "Zn", "O", "Zn", "O", "Zn", "O", "Mg", "O", "Zn", "O", "Zn", "O", "Zn", "O", "Mg", "O", "Zn", "O"], "positions_A": [[0.0, 1.861, 1.27], [0.0, 1.881, 3.233], [1.59, 0.932, 3.888], [1.609, 0.937, 0.662], [-0.012, 1.868, 6.485], [-0.001, 1.864, 8.47], [1.626, 0.927, 9.076], [1.613, 0.934, 5.867], [-1.611, 4.668, 1.282], [-1.606, 4.66, 3.261], [-0.003, 3.726, 3.876], [0.004, 3.722, 0.678], [-1.618, 4.647, 6.472], [-1.613, 4.651, 8.456], [0.01, 3.737, 9.089], [0.011, 3.732, 5.841], [3.227, 1.85, 1.296], [3.226, 1.862, 3.278], [4.864, 0.94, 3.889], [4.847, 0.936, 0.666], [3.23, 1.865, 6.461], [3.229, 1.86, 8.428], [4.83, 0.922, 9.082], [4.835, 0.928, 5.866], [1.615, 4.669, 1.293], [1.606, 4.661, 3.275], [3.234, 3.742, 3.883], [3.227, 3.722, 0.67], [1.617, 4.661, 6.468], [1.619, 4.655, 8.435], [3.225, 3.716, 9.085], [3.218, 3.721, 5.862]]}}, "second_layer": {"material": "Cd0.0625Zn0.9375O", "cell": "one special quasirandom structure of 32 atoms", "unstrained_a_by_Vegards_law_A": 3.251, "mean_strain_in_plane_percent": -0.71, "strain_along_growth_axis_percent": 0.66, "mean_tensile_stress_in_plane_GPa": -1.5, "mean_bond_lengths_A": {"Cd–O": 2.152, "Zn–O": 1.969}, "band_gap_eV": {"HSE06": 2.305, "HSE06 with spin–orbit coupling": 2.286}, "HSE06_valleys_above_conduction_edge_eV": {"Γ": [0.0], "U": [4.78, 4.78, 4.78], "M": [5.29, 5.29, 5.29], "K": [6.65]}, "r2SCAN_splitting_of_top_two_valence_bands_by_strain_and_the_cells_low_symmetry_eV": 0.032, "structure_before_relaxing": {"cell_A": [[6.456, 0.0, 0.0], [-3.228, 5.591, 0.0], [0.0, 0.0, 10.551]], "symbols": ["Cd", "O", "Zn", "O", "Zn", "O", "Zn", "O", "Zn", "O", "Zn", "O", "Zn", "O", "Zn", "O", "Zn", "O", "Zn", "O", "Zn", "O", "Zn", "O", "Zn", "O", "Zn", "O", "Zn", "O", "Zn", "O"], "positions_A": [[0.0, 1.864, 1.319], [0.0, 1.864, 3.297], [1.614, 0.932, 3.957], [1.614, 0.932, 0.659], [0.0, 1.864, 6.594], [0.0, 1.864, 8.573], [1.614, 0.932, 9.232], [1.614, 0.932, 5.935], [-1.614, 4.659, 1.319], [-1.614, 4.659, 3.297], [0.0, 3.727, 3.957], [0.0, 3.727, 0.659], [-1.614, 4.659, 6.594], [-1.614, 4.659, 8.573], [0.0, 3.727, 9.232], [0.0, 3.727, 5.935], [3.228, 1.864, 1.319], [3.228, 1.864, 3.297], [4.842, 0.932, 3.957], [4.842, 0.932, 0.659], [3.228, 1.864, 6.594], [3.228, 1.864, 8.573], [4.842, 0.932, 9.232], [4.842, 0.932, 5.935], [1.614, 4.659, 1.319], [1.614, 4.659, 3.297], [3.228, 3.727, 3.957], [3.228, 3.727, 0.659], [1.614, 4.659, 6.594], [1.614, 4.659, 8.573], [3.228, 3.727, 9.232], [3.228, 3.727, 5.935]]}, "structure_after_relaxing": {"cell_A": [[6.456, 0.0, 0.0], [-3.228, 5.591, 0.0], [0.0, 0.0, 10.575]], "symbols": ["Cd", "O", "Zn", "O", "Zn", "O", "Zn", "O", "Zn", "O", "Zn", "O", "Zn", "O", "Zn", "O", "Zn", "O", "Zn", "O", "Zn", "O", "Zn", "O", "Zn", "O", "Zn", "O", "Zn", "O", "Zn", "O"], "positions_A": [[0.0, 1.864, 1.391], [-0.0, 1.864, 3.557], [1.648, 0.912, 4.021], [1.72, 0.871, 0.573], [0.0, 1.864, 6.591], [0.0, 1.864, 8.579], [1.625, 0.925, 9.192], [1.628, 0.924, 5.988], [-1.607, 4.663, 1.307], [-1.607, 4.663, 3.295], [-0.0, 3.767, 4.021], [0.0, 3.849, 0.573], [-1.633, 4.649, 6.613], [-1.634, 4.647, 8.575], [-0.0, 3.74, 9.192], [-0.0, 3.743, 5.988], [3.228, 1.855, 1.307], [3.228, 1.856, 3.295], [4.807, 0.912, 4.021], [4.736, 0.871, 0.573], [3.228, 1.885, 6.613], [3.228, 1.887, 8.575], [4.831, 0.925, 9.192], [4.828, 0.924, 5.988], [1.607, 4.663, 1.307], [1.607, 4.663, 3.295], [3.228, 3.727, 3.936], [3.228, 3.727, 0.684], [1.633, 4.648, 6.614], [1.634, 4.647, 8.575], [3.228, 3.727, 9.277], [3.228, 3.727, 5.912]]}}, "superlattice_before_relaxing": {"cell_A": [[6.456, 0.0, 0.0], [-3.228, 5.591, 0.0], [0.0, 0.0, 31.446]], "symbols": ["Mg", "O", "Zn", "O", "Zn", "O", "Zn", "O", "Zn", "O", "Mg", "O", "Zn", "O", "Zn", "O", "Zn", "O", "Zn", "O", "Mg", "O", "Zn", "O", "Zn", "O", "Zn", "O", "Mg", "O", "Zn", "O", "Mg", "O", "Zn", "O", "Zn", "O", "Mg", "O", "Zn", "O", "Zn", "O", "Zn", "O", "Zn", "O", "Cd", "O", "Zn", "O", "Zn", "O", "Zn", "O", "Zn", "O", "Zn", "O", "Zn", "O", "Zn", "O", "Zn", "O", "Zn", "O", "Zn", "O", "Zn", "O", "Zn", "O", "Zn", "O", "Zn", "O", "Zn", "O", "Cd", "O", "Zn", "O", "Zn", "O", "Zn", "O", "Zn", "O", "Zn", "O", "Zn", "O", "Zn", "O"], "positions_A": [[0.0, 1.861, 1.27], [0.0, 1.881, 3.233], [1.59, 0.932, 3.888], [1.609, 0.937, 0.662], [-0.012, 1.868, 6.485], [-0.001, 1.864, 8.47], [1.626, 0.927, 9.076], [1.613, 0.934, 5.867], [-1.611, 4.668, 1.282], [-1.606, 4.66, 3.261], [-0.003, 3.726, 3.876], [0.004, 3.722, 0.678], [-1.618, 4.647, 6.472], [-1.613, 4.651, 8.456], [0.01, 3.737, 9.089], [0.011, 3.732, 5.841], [3.227, 1.85, 1.296], [3.226, 1.862, 3.278], [4.864, 0.94, 3.889], [4.847, 0.936, 0.666], [3.23, 1.865, 6.461], [3.229, 1.86, 8.428], [4.83, 0.922, 9.082], [4.835, 0.928, 5.866], [1.615, 4.669, 1.293], [1.606, 4.661, 3.275], [3.234, 3.742, 3.883], [3.227, 3.722, 0.67], [1.617, 4.661, 6.468], [1.619, 4.655, 8.435], [3.225, 3.716, 9.085], [3.218, 3.721, 5.862], [0.0, 1.861, 11.659], [0.0, 1.881, 13.623], [1.59, 0.932, 14.277], [1.609, 0.937, 11.052], [-1.611, 4.668, 11.671], [-1.606, 4.66, 13.65], [-0.003, 3.726, 14.265], [0.004, 3.722, 11.067], [3.227, 1.85, 11.685], [3.226, 1.862, 13.667], [4.864, 0.94, 14.279], [4.847, 0.936, 11.055], [1.615, 4.669, 11.683], [1.606, 4.661, 13.664], [3.234, 3.742, 14.272], [3.227, 3.722, 11.06], [0.0, 1.864, 16.975], [-0.0, 1.864, 19.141], [1.648, 0.912, 19.605], [1.72, 0.871, 16.157], [0.0, 1.864, 22.175], [0.0, 1.864, 24.163], [1.625, 0.925, 24.777], [1.628, 0.924, 21.572], [-1.607, 4.663, 16.891], [-1.607, 4.663, 18.88], [-0.0, 3.767, 19.605], [0.0, 3.849, 16.157], [-1.633, 4.649, 22.198], [-1.634, 4.647, 24.159], [-0.0, 3.74, 24.776], [-0.0, 3.743, 21.572], [3.228, 1.855, 16.891], [3.228, 1.856, 18.88], [4.807, 0.912, 19.605], [4.736, 0.871, 16.157], [3.228, 1.885, 22.198], [3.228, 1.887, 24.159], [4.831, 0.925, 24.776], [4.828, 0.924, 21.572], [1.607, 4.663, 16.891], [1.607, 4.663, 18.88], [3.228, 3.727, 19.52], [3.228, 3.727, 16.268], [1.633, 4.648, 22.198], [1.634, 4.647, 24.159], [3.228, 3.727, 24.861], [3.228, 3.727, 21.496], [0.0, 1.864, 27.55], [-0.0, 1.864, 29.716], [1.648, 0.912, 30.18], [1.72, 0.871, 26.732], [-1.607, 4.663, 27.466], [-1.607, 4.663, 29.454], [-0.0, 3.767, 30.18], [0.0, 3.849, 26.732], [3.228, 1.855, 27.466], [3.228, 1.856, 29.454], [4.807, 0.912, 30.18], [4.736, 0.871, 26.732], [1.607, 4.663, 27.466], [1.607, 4.663, 29.454], [3.228, 3.727, 30.095], [3.228, 3.727, 26.843]]}, "superlattice_after_relaxing": {"cell_A": [[6.456, 0.0, 0.0], [-3.228, 5.591, 0.0], [0.0, 0.0, 31.446]], "symbols": ["Mg", "O", "Zn", "O", "Zn", "O", "Zn", "O", "Zn", "O", "Mg", "O", "Zn", "O", "Zn", "O", "Zn", "O", "Zn", "O", "Mg", "O", "Zn", "O", "Zn", "O", "Zn", "O", "Mg", "O", "Zn", "O", "Mg", "O", "Zn", "O", "Zn", "O", "Mg", "O", "Zn", "O", "Zn", "O", "Zn", "O", "Zn", "O", "Cd", "O", "Zn", "O", "Zn", "O", "Zn", "O", "Zn", "O", "Zn", "O", "Zn", "O", "Zn", "O", "Zn", "O", "Zn", "O", "Zn", "O", "Zn", "O", "Zn", "O", "Zn", "O", "Zn", "O", "Zn", "O", "Cd", "O", "Zn", "O", "Zn", "O", "Zn", "O", "Zn", "O", "Zn", "O", "Zn", "O", "Zn", "O"], "positions_A": [[-0.011, 1.845, 1.232], [-0.002, 1.881, 3.201], [1.585, 0.936, 3.875], [1.614, 0.915, 0.679], [0.006, 1.878, 6.48], [0.018, 1.876, 8.456], [1.644, 0.943, 9.073], [1.631, 0.947, 5.848], [-1.636, 4.647, 1.298], [-1.611, 4.654, 3.266], [-0.008, 3.716, 3.869], [-0.009, 3.725, 0.695], [-1.591, 4.661, 6.46], [-1.587, 4.67, 8.438], [0.028, 3.747, 9.086], [0.031, 3.739, 5.825], [3.216, 1.855, 1.315], [3.227, 1.872, 3.283], [4.869, 0.942, 3.88], [4.818, 0.914, 0.683], [3.247, 1.871, 6.452], [3.248, 1.87, 8.41], [4.85, 0.938, 9.077], [4.849, 0.936, 5.854], [1.612, 4.648, 1.314], [1.604, 4.653, 3.283], [3.231, 3.745, 3.91], [3.213, 3.713, 0.627], [1.631, 4.673, 6.463], [1.631, 4.672, 8.419], [3.246, 3.734, 9.051], [3.232, 3.731, 5.876], [0.022, 1.869, 11.669], [0.018, 1.901, 13.632], [1.632, 0.946, 14.239], [1.626, 0.953, 11.044], [-1.594, 4.676, 11.657], [-1.598, 4.668, 13.627], [0.016, 3.763, 14.244], [0.024, 3.724, 11.059], [3.25, 1.877, 11.659], [3.247, 1.9, 13.628], [4.861, 0.945, 14.24], [4.874, 0.951, 11.046], [1.642, 4.674, 11.661], [1.633, 4.667, 13.629], [3.245, 3.758, 14.289], [3.251, 3.74, 11.018], [0.01, 1.875, 17.006], [-0.004, 1.862, 19.17], [1.648, 0.911, 19.615], [1.729, 0.88, 16.198], [-0.014, 1.851, 22.177], [-0.017, 1.85, 24.17], [1.605, 0.911, 24.78], [1.616, 0.916, 21.585], [-1.594, 4.668, 16.915], [-1.609, 4.661, 18.905], [-0.003, 3.766, 19.624], [0.01, 3.856, 16.183], [-1.644, 4.641, 22.204], [-1.652, 4.635, 24.169], [-0.02, 3.724, 24.778], [-0.012, 3.733, 21.592], [3.238, 1.878, 16.904], [3.224, 1.859, 18.897], [4.8, 0.91, 19.613], [4.747, 0.881, 16.198], [3.215, 1.875, 22.205], [3.21, 1.871, 24.171], [4.816, 0.913, 24.779], [4.814, 0.914, 21.584], [1.613, 4.668, 16.915], [1.603, 4.661, 18.904], [3.224, 3.727, 19.533], [3.238, 3.745, 16.283], [1.62, 4.64, 22.205], [1.614, 4.635, 24.17], [3.208, 3.713, 24.857], [3.216, 3.718, 21.512], [-0.02, 1.85, 27.563], [-0.017, 1.852, 29.737], [1.644, 0.896, 30.157], [1.695, 0.856, 26.741], [-1.63, 4.644, 27.46], [-1.627, 4.647, 29.451], [-0.015, 3.766, 30.173], [-0.021, 3.83, 26.738], [3.208, 1.843, 27.455], [3.213, 1.848, 29.444], [4.78, 0.893, 30.161], [4.721, 0.857, 26.739], [1.588, 4.646, 27.458], [1.593, 4.647, 29.449], [3.21, 3.713, 30.097], [3.207, 3.713, 26.841]]}, "run_times": ["r²SCAN+rVV10 relaxation of a strained layer in VASP, 2 runs (32 atoms): 2,241 to 2,335 s each on 16 vCPUs (AMD EPYC, Intel Xeon).", "r²SCAN and HSE06 levels of a strained layer in VASP, 2 runs (32 atoms): 2,809 to 5,676 s each on 16 vCPUs (Intel Xeon).", "r²SCAN levels of a strained layer, without and with spin–orbit coupling, in VASP, 2 runs (32 atoms): 1,026 to 1,277 s each on 16 vCPUs (AMD EPYC).", "r²SCAN relaxation of the superlattice in VASP, 2 runs (96 atoms): 2,384 to 2,755 s each on 60 vCPUs (AMD EPYC)."]}